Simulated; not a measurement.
{"formula": "Sc2O3", "space_group": "Ia-3", "property": "a dopant's or impurity's charge states, levels and formation energy", "of": {"defect": "Pd on Sc's site", "site": ["Sc", "8a", 0, 0, 0]}, "series": ["Guests on Sc's site in Sc2O3 (Ia-3)", "Pd on Sc's site in different crystals"], "results": {"r²SCAN": {"method": {"name": "r²SCAN supercell at one k-point, searched from several starting structures in PBEsol, corrected for its size, and set against HSE06's band edges, with the energies of the states that are stable or nearly so from a larger supercell of 160 atoms", "program": "VASP 6.6.1 for the supercells and the alignment of the band edges, and our DFT code for the host's permittivities, gap in HSE06 and competing phases, with our own scripts for the search, the relaxations and the size correction", "known_error": "As it's run here, against 33 measured levels of 4d and 5d metals on a site (21 in Si or Ge), this method was 0.18 eV off on average, or 14% of the gap (35% at worst), and mostly too high, where guessing mid-gap is 26% off. Any that it didn't find in the gap (5) count as at its edge. That passed our mark. The tests of the method as it's run here weren't blind: the calculation, and our rules for which values count, were refined after results on those cases had been seen, though nothing was fitted to them. Formation energies were checked only for 8 interstitial 3d metals in Si, and were 0.43 eV (16%) from measured ones on average, and mostly too low.", "formation_energies": "They are VASP's, all lowered by 0.01 eV, which is our DFT code's difference from it on single points at a charge of −1, each with its own elements. That is because VASP's PAW files here are lighter."}, "values": {"host_band_gap_in_HSE06_eV": 5.69, "stable_charges": [1, 0, -1, -2, -3], "transition_levels": [{"charges": "+1/0", "above_valence_band_eV": 2.51, "below_conduction_band_eV": 3.18}, {"charges": "0/-1", "above_valence_band_eV": 2.83, "below_conduction_band_eV": 2.87}, {"charges": "-1/-2", "above_valence_band_eV": 4.18, "below_conduction_band_eV": 1.51}, {"charges": "-2/-3", "above_valence_band_eV": 4.31, "below_conduction_band_eV": 1.38}], "formation_energy_with_fermi_level_at_valence_band_top_eV": {"+3": -0.76, "+2": -1.19, "+1": -1.41, "0": 1.1, "-1": 3.93, "-2": 8.11, "-3": 12.42}, "formation_energy_with_fermi_level_in_mid_gap_eV": 1.08, "growth_for_these_energies": {"favours_the_defect": "most", "chemical_potentials_from_elements_at_0_K_eV": {"Pd": -0.08, "Sc": -8.01}, "in_equilibrium_with": ["O₂ gas at 1000 K and 1 bar", "solid PdO from the Materials Project"]}, "unpaired_electrons": {"+1": 0, "0": 1, "-1": 2, "-2": 1, "-3": 0}, "capture_of_a_carrier": {"charge_before": 0, "captures": "electron", "zero_phonon_line_eV": 2.87, "relaxation_energy_eV": 1.25, "mean_phonon_energy_meV": 66, "huang_rhys_factor": 18.8, "classical_barrier_to_nonradiative_capture_eV": 0.52, "emission_peak_if_radiative_eV": 1.62, "emission_width_at_300_K_eV": 0.73}, "further_charges_may_be_stable": true}, "bader_charges": {"method": "Bader's partition of r²SCAN's density in our DFT code, on VASP's structures and spins, in units of e. They are usually much smaller than formal charges.", "by_the_cell's_charge": {"+1": {"guest": 1.5, "nearest_neighbours": [{"element": "O", "count": 6, "mean_charge": -1.21, "in_the_perfect_crystal": -1.4}]}, "0": {"guest": 1.26, "nearest_neighbours": [{"element": "O", "count": 6, "mean_charge": -1.26, "in_the_perfect_crystal": -1.4}]}, "−1": {"guest": 1.02, "nearest_neighbours": [{"element": "O", "count": 6, "in_the_perfect_crystal": -1.4}]}, "−2": {"guest": 0.58, "nearest_neighbours": [{"element": "O", "count": 6, "mean_charge": -1.34, "in_the_perfect_crystal": -1.4}]}, "−3": {"guest": 0.04, "nearest_neighbours": [{"element": "O", "count": 2, "mean_charge": -1.3, "in_the_perfect_crystal": -1.4}]}}}, "second_code": {"method": "Our DFT code repeated the stable states in r²SCAN as single points on VASP's structures and spins, with its own PAW files and its own energies of the elements. It then searched each for a lower electronic state, with the spin free and the atoms held. The structures, the band edges, any change in a larger supercell and any hydrogen-like estimate are taken from the first calculation, so those aren't checked.", "levels_above_valence_band": {"(+1/0)": {"VASP_eV": 2.51, "dft_eV": 2.49, "difference_as_percent_of_the_gap": -0.4}, "(0/−1)": {"VASP_eV": 2.83, "dft_eV": 2.77, "difference_as_percent_of_the_gap": -0.9}, "(−1/−2)": {"VASP_eV": 4.18, "dft_eV": 4.13, "difference_as_percent_of_the_gap": -0.9}, "(−2/−3)": {"VASP_eV": 4.31, "dft_eV": 4.28, "difference_as_percent_of_the_gap": -0.6}}, "formation_energy_from_the_elements_in_mid_gap": {"VASP_eV": 9.02, "dft_eV": 9.0, "difference_as_percent": -0.2}, "search_by_charge": {"+1": "It found no state more than 0.05 eV lower.", "0": "It found no state more than 0.05 eV lower.", "−1": "It found no state more than 0.05 eV lower.", "−2": "It found no state more than 0.05 eV lower.", "−3": "It found no state more than 0.05 eV lower."}}, "g0w0": {"method": "Our DFT code ran G₀W₀ from r²SCAN, without spin–orbit coupling, on the host's own cell, with a k-mesh of 2×2×2, and on the defect's closed shells, with the supercell's 80 sites and one k-point. A closed shell's quasiparticle gives the level with the atoms held, and our own code corrects that for the cell's size, taking its charge as a point. VASP's energy of the relaxation that follows is added where an electron leaves, and subtracted where one arrives. A level that takes several electrons at once is the mean of its steps. These levels weren't converged in the cell's size or checked against measurements, and a d or f level can depend strongly on the functional from which G₀W₀ starts.", "host's_gap_eV": 6.34, "levels": {"(+1/0)": {"r²SCAN's_level_as_percent_of_HSE06's_gap": 44, "no_value_in_G₀W₀": "A run gave no result."}, "(−2/−3)": {"r²SCAN's_level_as_percent_of_HSE06's_gap": 76, "G₀W₀'s_level_above_its_valence_band_eV": 4.67, "as_percent_of_its_gap": 74, "steps": [{"from_charge": -3, "to_charge": -2, "G₀W₀'s_level_with_the_atoms_held_eV": 3.37, "change_in_a_larger_supercell_eV": -0.02}]}}}}, "HSE06": {"method": {"name": "HSE06 supercell at one k-point, with the atoms relaxed from where r²SCAN left them after a search in PBEsol, and also from where the other hybrid did, and corrected for its size, with r²SCAN's changes of energy in a larger supercell of 160 atoms", "program": "Our DFT code, after the semilocal runs in VASP 6.6.1, with our own scripts for the search, the relaxations and the size correction", "known_error": "As it's run here, against 33 measured levels of 4d and 5d metals on a site (21 in Si or Ge), this method was 0.12 eV off on average, or 10% of the gap (32% at worst), and mostly too high, where guessing mid-gap is 26% off. Any that it didn't find in the gap (6) count as at its edge. That passed our mark. The tests of the method as it's run here weren't blind: the calculation, and our rules for which values count, were refined after results on those cases had been seen, though nothing was fitted to them."}, "values": {"host_band_gap_eV": 5.71, "stable_charges": [1, 0, -1, -2, -3], "further_charges_may_be_stable": true, "transition_levels": [{"charges": "+1/0", "above_valence_band_eV": 2.38, "below_conduction_band_eV": 3.33}, {"charges": "0/-1", "above_valence_band_eV": 2.69, "below_conduction_band_eV": 3.02}, {"charges": "-1/-2", "above_valence_band_eV": 4.06, "below_conduction_band_eV": 1.65}, {"charges": "-2/-3", "above_valence_band_eV": 4.6, "below_conduction_band_eV": 1.11}], "capture_of_a_carrier": {"charge_before": 0, "captures": "electron", "zero_phonon_line_eV": 3.02, "relaxation_energy_eV": 1.43, "mean_phonon_energy_meV": 70, "huang_rhys_factor": 20.5, "classical_barrier_to_nonradiative_capture_eV": 0.44, "emission_peak_if_radiative_eV": 1.59, "emission_width_at_300_K_eV": 0.8}}}, "DD-RSH-CAM": {"method": {"name": "DD-RSH-CAM supercell at one k-point, with the atoms relaxed from where r²SCAN left them after a search in PBEsol, and also from where the other hybrid did, and corrected for its size, with r²SCAN's changes of energy in a larger supercell of 160 atoms", "program": "Our DFT code, after the semilocal runs in VASP 6.6.1, with our own scripts for the search, the relaxations and the size correction", "known_error": "As it's run here, against 31 measured levels of 4d and 5d metals on a site (21 in Si or Ge), this method was 0.17 eV off on average, or 13% of the gap (32% at worst), and mostly too high, where guessing mid-gap is 25% off. Any that it didn't find in the gap (6) count as at its edge. That passed our mark. It gave no value for 2 more. The tests of the method as it's run here weren't blind: the calculation, and our rules for which values count, were refined after results on those cases had been seen, though nothing was fitted to them."}, "values": {"host_band_gap_eV": 7.28, "stable_charges": [1, 0, -1, -2, -3], "further_charges_may_be_stable": true, "transition_levels": [{"charges": "+1/0", "above_valence_band_eV": 2.92, "below_conduction_band_eV": 4.36}, {"charges": "0/-1", "above_valence_band_eV": 3.09, "below_conduction_band_eV": 4.18}, {"charges": "-1/-2", "above_valence_band_eV": 5.06, "below_conduction_band_eV": 2.22}, {"charges": "-2/-3", "above_valence_band_eV": 5.85, "below_conduction_band_eV": 1.42}], "capture_of_a_carrier": {"charge_before": 0, "captures": "electron", "zero_phonon_line_eV": 4.18, "relaxation_energy_eV": 1.65, "mean_phonon_energy_meV": 72, "huang_rhys_factor": 22.7, "classical_barrier_to_nonradiative_capture_eV": 0.98, "emission_peak_if_radiative_eV": 2.54, "emission_width_at_300_K_eV": 0.86}}}}, "formation_energy_from_the_elements_in_mid_gap": {"about": "The guest comes from its element at 0 K, and any atom that it replaces returns to its own, so no compound limits their chemical potentials. The Fermi level is in the middle of HSE06's gap, and each method has its own lowest charge there. The elements have r²SCAN's structures and magnetic orders in each method, but for weak moments and moves worth under 0.05 eV, and any change that r²SCAN found in a larger supercell is added in each. Unless it's noted otherwise, the r²SCAN and rev-vdW-DF2 values are VASP's, shifted by our DFT code's difference from it on single points in r²SCAN. The HSE06 value comes from the same code and supercells as its levels, with no dispersion forces. The rev-vdW-DF2 value comes from single points in VASP on r²SCAN's structures and spins, at each charge within 0.5 eV of the lowest in r²SCAN. HSE06's and rev-vdW-DF2's formation energies haven't been checked against measurements. The charge in mid-gap is −1 in r²SCAN, −1 in HSE06, 0 in rev-vdW-DF2. HSE06's value rests on elemental Pd and Sc, and a hybrid is poorly suited to a metal with partly filled d bands.", "r²SCAN": {"program": "VASP, shifted towards our DFT code", "charge": -1, "energy_eV": 9.0}, "HSE06": {"program": "our DFT code", "charge": -1, "energy_eV": 8.88, "by_charge_with_fermi_level_at_valence_band_top_eV": {"+1": 6.66, "0": 9.05, "−1": 11.74, "−2": 15.8, "−3": 20.4}}, "rev-vdW-DF2": {"program": "VASP, shifted towards our DFT code", "charge": 0, "energy_eV": 8.86}, "agreement": {"on_the_sign": "they agree", "spread_eV": 0.14, "spread_as_percent_of_the_mean_size": 2}}, "explaining_quantities": {"about": "These are for the first supercell, and the charges that came out stable, except those whose energy is only an estimate. Each functional relaxes from the last one's structure, and stops once it's predicted to gain under 8 meV more (16 in r²SCAN, after its first step), so distances may be a few hundredths of an Å off its own minimum, or still the last one's. One k-point can split bonds that should be equal, by as much as 6% for a soft centre in a narrow gap, and so a splitting of that size doesn't show a real distortion. A guest's move off its site may be false too. Orbitals are Kohn–Sham ones at the supercell's one k-point, which misses the band edges, and count from that functional's own valence-band top with no correction for the cell's charge, so they aren't transition levels. The nearest atoms needn't all be bonded.", "host_band_edges_on_r²SCAN's_structure_with_the_mean_potentials_aligned": {"r²SCAN": {"valence_band_top_eV": 0.0, "conduction_band_bottom_eV": 4.45}, "HSE06": {"valence_band_top_eV": -0.68, "conduction_band_bottom_eV": 5.02}}, "host_static_permittivity_in_r²SCAN_principal_values": [15.6, 15.6, 15.6], "r²SCAN": {"moments_and_shares": "within VASP's atomic spheres", "nearest_atoms_of_the_replaced_atom_Å": {"O": [2.12, 2.12, 2.12, 2.12, 2.12, 2.12]}, "by_charge": {"+1": {"no_atom_moved_in_this_functional": true, "nearest_atoms_Å": {"O": [2.03, 2.03, 2.03, 2.03, 2.03, 2.03]}, "guest_off_its_site_Å": 0.0, "largest_move_of_a_host_atom_Å": 0.09, "the_cell's_moment_μB": 0, "highest_filled_orbital": {"eV": -0.02, "percent_on_the_guest": 15}, "lowest_empty_orbital": {"eV": 2.45, "percent_on_the_guest": 53}}, "0": {"no_atom_moved_in_this_functional": true, "nearest_atoms_Å": {"O": [2.06, 2.06, 2.07, 2.07, 2.27, 2.27]}, "guest_off_its_site_Å": 0.0, "largest_move_of_a_host_atom_Å": 0.16, "the_cell's_moment_μB": 1, "moment_on_the_guest_μB": 0.62, "highest_filled_orbital": {"eV": 1.48, "percent_on_the_guest": 51}, "lowest_empty_orbital": {"eV": 2.57, "percent_on_the_guest": 55}}, "-1": {"no_atom_moved_in_this_functional": true, "nearest_atoms_Å": {"O": [2.23, 2.24, 2.24, 2.24, 2.24, 2.24]}, "guest_off_its_site_Å": 0.0, "largest_move_of_a_host_atom_Å": 0.13, "the_cell's_moment_μB": 2, "moment_on_the_guest_μB": 1.35, "highest_filled_orbital": {"eV": 1.61, "percent_on_the_guest": 53}, "lowest_empty_orbital": {"eV": 3.44, "percent_on_the_guest": 70}}, "-2": {"no_atom_moved_in_this_functional": true, "nearest_atoms_Å": {"O": [2.26, 2.26, 2.26, 2.27, 2.56, 2.57]}, "guest_off_its_site_Å": 0.01, "largest_move_of_a_host_atom_Å": 0.47, "the_cell's_moment_μB": 1, "moment_on_the_guest_μB": 0.79, "highest_filled_orbital": {"eV": 3.05, "percent_on_the_guest": 81}, "lowest_empty_orbital": {"eV": 4.2, "percent_on_the_guest": 74}}, "-3": {"nearest_atoms_Å": {"O": [2.6, 2.67], "Sc": [2.71, 2.76]}, "guest_off_its_site_Å": 1.1, "largest_move_of_a_host_atom_Å": 0.54, "the_cell's_moment_μB": 0, "highest_filled_orbital": {"eV": 2.54, "percent_on_the_guest": 72}, "lowest_empty_orbital": {"eV": 4.77, "percent_on_the_guest": 1}}}}, "HSE06": {"moments_and_shares": "Hirshfeld's and Voronoi's, in our DFT code", "nearest_atoms_of_the_replaced_atom_Å": {"O": [2.12, 2.12, 2.12, 2.12, 2.12, 2.12]}, "by_charge": {"+3": {"is_settled": false, "nearest_atoms_Å": {"O": [2.01, 2.01, 2.01, 2.01, 2.02, 2.03]}, "guest_off_its_site_Å": 0.02, "largest_move_of_a_host_atom_Å": 0.25, "the_cell's_moment_μB": 2, "moment_on_the_guest_μB": 0.0, "highest_filled_orbital": {"eV": 0.06, "percent_on_the_guest": 7}, "lowest_empty_orbital": {"eV": 1.58, "percent_on_the_guest": 0}}, "+1": {"nearest_atoms_Å": {"O": [2.02, 2.02, 2.02, 2.02, 2.02, 2.02]}, "guest_off_its_site_Å": 0.0, "largest_move_of_a_host_atom_Å": 0.11, "the_cell's_moment_μB": 0, "highest_filled_orbital": {"eV": -0.07, "percent_on_the_guest": 5}, "lowest_empty_orbital": {"eV": 3.81, "percent_on_the_guest": 45}}, "0": {"nearest_atoms_Å": {"O": [2.05, 2.05, 2.06, 2.06, 2.27, 2.27]}, "guest_off_its_site_Å": 0.0, "largest_move_of_a_host_atom_Å": 0.15, "the_cell's_moment_μB": 1, "moment_on_the_guest_μB": 0.62, "highest_filled_orbital": {"eV": 1.31, "percent_on_the_guest": 38}, "lowest_empty_orbital": {"eV": 3.9, "percent_on_the_guest": 49}}, "-1": {"nearest_atoms_Å": {"O": [2.24, 2.24, 2.24, 2.24, 2.24, 2.24]}, "guest_off_its_site_Å": 0.0, "largest_move_of_a_host_atom_Å": 0.14, "the_cell's_moment_μB": 2, "moment_on_the_guest_μB": 1.38, "highest_filled_orbital": {"eV": 1.35, "percent_on_the_guest": 40}, "lowest_empty_orbital": {"eV": 4.74, "percent_on_the_guest": 63}}, "-2": {"nearest_atoms_Å": {"O": [2.29, 2.3, 2.3, 2.3, 2.57, 2.58]}, "guest_off_its_site_Å": 0.0, "largest_move_of_a_host_atom_Å": 0.47, "the_cell's_moment_μB": 1, "moment_on_the_guest_μB": 0.79, "highest_filled_orbital": {"eV": 2.68, "percent_on_the_guest": 70}, "lowest_empty_orbital": {"eV": 5.67, "percent_on_the_guest": 66}}, "-3": {"nearest_atoms_Å": {"O": [2.64, 2.7], "Sc": [2.72, 2.78]}, "guest_off_its_site_Å": 1.09, "largest_move_of_a_host_atom_Å": 0.54, "the_cell's_moment_μB": 0, "highest_filled_orbital": {"eV": 2.77, "percent_on_the_guest": 64}, "lowest_empty_orbital": {"eV": 6.03, "percent_on_the_guest": 1}}}}, "DD-RSH-CAM": {"moments_and_shares": "Hirshfeld's and Voronoi's, in our DFT code", "nearest_atoms_of_the_replaced_atom_Å": {"O": [2.12, 2.12, 2.12, 2.12, 2.12, 2.12]}, "by_charge": {"+3": {"is_settled": false, "nearest_atoms_Å": {"O": [1.99, 2.0, 2.0, 2.01, 2.01, 2.02]}, "guest_off_its_site_Å": 0.02, "largest_move_of_a_host_atom_Å": 0.26, "the_cell's_moment_μB": 2, "moment_on_the_guest_μB": 0.0, "highest_filled_orbital": {"eV": 0.05, "percent_on_the_guest": 1}, "lowest_empty_orbital": {"eV": 3.66, "percent_on_the_guest": 0}}, "+1": {"nearest_atoms_Å": {"O": [2.0, 2.0, 2.0, 2.0, 2.0, 2.0]}, "guest_off_its_site_Å": 0.0, "largest_move_of_a_host_atom_Å": 0.12, "the_cell's_moment_μB": 0, "highest_filled_orbital": {"eV": -0.1, "percent_on_the_guest": 2}, "lowest_empty_orbital": {"eV": 5.33, "percent_on_the_guest": 46}}, "0": {"nearest_atoms_Å": {"O": [2.04, 2.04, 2.04, 2.05, 2.26, 2.26]}, "guest_off_its_site_Å": 0.0, "largest_move_of_a_host_atom_Å": 0.15, "the_cell's_moment_μB": 1, "moment_on_the_guest_μB": 0.68, "highest_filled_orbital": {"eV": 1.09, "percent_on_the_guest": 31}, "lowest_empty_orbital": {"eV": 5.29, "percent_on_the_guest": 49}}, "-1": {"nearest_atoms_Å": {"O": [2.24, 2.25, 2.25, 2.25, 2.25, 2.25]}, "guest_off_its_site_Å": 0.0, "largest_move_of_a_host_atom_Å": 0.14, "the_cell's_moment_μB": 2, "moment_on_the_guest_μB": 1.47, "highest_filled_orbital": {"eV": 1.01, "percent_on_the_guest": 31}, "lowest_empty_orbital": {"eV": 6.58, "percent_on_the_guest": 64}}, "-2": {"nearest_atoms_Å": {"O": [2.32, 2.32, 2.32, 2.32, 2.56, 2.56]}, "guest_off_its_site_Å": 0.0, "largest_move_of_a_host_atom_Å": 0.46, "the_cell's_moment_μB": 1, "moment_on_the_guest_μB": 0.84, "highest_filled_orbital": {"eV": 2.77, "percent_on_the_guest": 68}, "lowest_empty_orbital": {"eV": 7.55, "percent_on_the_guest": 0}}, "-3": {"nearest_atoms_Å": {"O": [2.12, 2.67, 2.72], "Sc": [2.74, 2.79]}, "guest_off_its_site_Å": 1.08, "largest_move_of_a_host_atom_Å": 0.55, "the_cell's_moment_μB": 0, "highest_filled_orbital": {"eV": 3.13, "percent_on_the_guest": 66}, "lowest_empty_orbital": {"eV": 7.59, "percent_on_the_guest": 1}}}}}, "structure": {"host": {"relaxed_in": "r²SCAN", "relaxed_by": "our DFT code", "cell": {"a": 9.834}, "sites": [["Sc", "8a", 0, 0, 0], ["Sc", "24d", 0.2859, 0, 0.25], ["O", "48e", 0.0955, 0.1415, 0.6312]], "starting_structure": "a measured one from the Crystallography Open Database"}, "defect_in_r²SCAN": {"supercell_vectors_Å": [[0.0, 0.0, -9.834], [0.0, 9.834, 0.0], [9.834, 0.0, 0.0]], "the_16_nearest_atoms_from_the_guest_by_charge_Å": {"+1": [["O", 0.88, -1.33, -1.25], ["O", 1.25, -0.88, 1.33], ["O", 1.33, 1.26, -0.88], ["O", -0.88, 1.33, 1.25], ["O", -1.33, -1.25, 0.88], ["O", -1.25, 0.89, -1.33], ["Sc", 2.1, 0.01, -2.47], ["Sc", 2.47, -2.1, -0.01], ["Sc", 0.01, -2.47, 2.1], ["Sc", -0.01, 2.47, -2.1], ["Sc", -2.1, -0.01, 2.47], ["Sc", -2.47, 2.1, 0.01], ["Sc", -0.03, -2.46, -2.81], ["Sc", 2.81, 0.03, 2.46], ["Sc", -2.82, -0.03, -2.46], ["Sc", 2.46, 2.82, 0.03]], "0": [["O", 0.92, -1.36, -1.24], ["O", -0.92, 1.36, 1.24], ["O", 1.34, 1.28, -0.92], ["O", -1.34, -1.28, 0.92], ["O", -1.36, 1.03, -1.49], ["O", 1.36, -1.03, 1.49], ["Sc", 2.09, 0.01, -2.45], ["Sc", -2.09, -0.01, 2.45], ["Sc", 2.47, -2.1, 0.03], ["Sc", -2.47, 2.1, -0.03], ["Sc", -0.02, 2.47, -2.11], ["Sc", 0.02, -2.47, 2.11], ["Sc", -0.02, -2.45, -2.8], ["Sc", 0.02, 2.45, 2.8], ["Sc", 2.45, 2.8, 0.02], ["Sc", -2.45, -2.81, -0.02]], "-1": [["O", 1.02, -1.47, -1.33], ["O", -1.03, 1.47, 1.33], ["O", 1.47, 1.33, -1.02], ["O", -1.34, 1.03, -1.47], ["O", 1.33, -1.03, 1.47], ["O", -1.47, -1.34, 1.02], ["Sc", 2.1, -0.01, -2.45], ["Sc", 0.01, 2.45, -2.1], ["Sc", -2.45, 2.1, -0.01], ["Sc", 2.45, -2.1, 0.01], ["Sc", -0.01, -2.45, 2.1], ["Sc", -2.1, 0.01, 2.45], ["Sc", 2.81, -0.01, 2.45], ["Sc", -2.81, 0.01, -2.45], ["Sc", 2.45, 2.81, 0.0], ["Sc", 0.0, 2.45, 2.81]], "-2": [["O", -1.5, -1.32, 1.05], ["O", -1.35, 1.05, -1.48], ["O", 1.51, 1.32, -1.05], ["O", 1.36, -1.05, 1.48], ["O", 1.22, -1.69, -1.48], ["O", -1.22, 1.71, 1.49], ["Sc", -0.01, -2.42, 2.09], ["Sc", 0.02, 2.43, -2.09], ["Sc", -2.1, 0.07, 2.44], ["Sc", 2.11, -0.06, -2.44], ["Sc", -2.45, 2.13, -0.01], ["Sc", 2.47, -2.12, 0.01], ["Sc", -2.44, -2.79, 0.01], ["Sc", -2.79, 0.01, -2.45], ["Sc", 2.45, 2.8, -0.01], ["Sc", 2.81, -0.01, 2.44]], "-3": [["O", 1.51, -1.38, -0.41], ["O", -1.19, 1.61, -0.6], ["O", -1.28, -0.93, 2.07], ["O", 1.91, 1.86, -0.15], ["Sc", 0.21, -1.98, -1.84], ["Sc", 2.33, 0.37, -1.43], ["O", -1.11, -0.48, -2.67], ["Sc", -2.56, 0.42, -1.48], ["Sc", 0.33, 2.85, -1.12], ["O", 1.67, -0.68, 2.53], ["O", -0.83, 1.99, 2.34], ["O", -0.69, -3.12, -0.33], ["Sc", -2.16, -2.34, 0.97], ["O", -3.28, -0.86, 0.03], ["Sc", 2.76, -1.71, 1.07], ["O", 1.18, 1.84, -2.71]]}}}, "notes": {"on all the methods": ["Charges from +3 to −3 were calculated, in a supercell of 80 atoms whose images lie 9.8 Å apart. There, at one mean-value k-point, away from Γ, VASP relaxed 112 defect structures with PBEsol, and then, with r²SCAN, the best at each charge that the defect held. A relaxation stops, often at its first step in the second functional, once it is predicted to gain under 4 meV more in the first or 8 meV in the second (16 after its first step), and that gain is counted. One that runs out of steps may have up to 50 meV left. The size correction (after Kumagai and Oba) uses a static permittivity of 15.6. Of the structures in PBEsol, 32 began from random distortions on the reported site, at charges of +2, +1, 0, −1, −2 and −3. Where PBEsol left other forms near the best there, the lowest few were relaxed in r²SCAN too. Last, eight in PBEsol began from the best structure of a nearby charge. That stage found no clearly lower state that is counted. Each of two sites of Sc had its own search through the charges. The numbers here are for the site Sc1, on which the defect costs least in r²SCAN, to within 0.05 eV, at a charge of 0.", "The levels on the other site are only for information, and are from r²SCAN's energies in the first supercell, counted from HSE06's valence-band top. On Sc2 it costs 0.12 eV more in mid-gap, and has (+2/+1) at 0.62 eV; (+1/0) at 2.06 eV; (0/−1) at 2.71 eV; (−1/−2) at 3.90 eV; (−2/−3) at 4.26 eV.", "Only the nearest neighbours are listed, so longer bonds may be left out.", "An element's sites are numbered in the order in which the structure lists them.", "Every value leaves out spin–orbit coupling, which in r²SCAN hardly changes the host's gap.", "The host was relaxed with its symmetry kept. On a coarser k-mesh that both codes took, VASP's gap with the supercell's PAW files differs from our DFT code's in HSE06 by −0.010 eV (−0.2%), and in DD-RSH-CAM by +0.015 eV (+0.2%).", "DD-RSH-CAM's share of exact exchange comes from the electronic permittivity in r²SCAN, and wasn't made self-consistent. Fitted to the screening in the random-phase approximation on r²SCAN's bands, its inverse range is 1.45 Å⁻¹.", "The search can still miss a lower structure. In 91 settled defects of a random sample, twelve further random starting structures at each charge that they held lowered the least energy at some Fermi level by over 0.1 eV in 11, in r²SCAN's first supercell. The median of those falls was 0.4 eV (17% of the gap), and the largest 1.9 eV. Counting unstable charges too, 27 of 424 states fell by over 0.1 eV. This record's values include no such further random structures.", "To scale any error here, 0.1 eV is 1.8% of this crystal's gap in HSE06. The tests and other runs of ours that the methods' notes cite mostly used earlier builds of the programs."], "on r²SCAN": ["At a charge of +3, HSE06's search found another spin lower, by up to 0.65 eV. That may not have been run or counted in r²SCAN, so its energy there may be too high, and a level wrong or missing.", "Aligned by the mean electrostatic potential, HSE06's valence-band top lies 0.68 eV below r²SCAN's, and its conduction-band bottom 0.57 eV above r²SCAN's, whose gap is 4.45 eV with the supercell's settings. Unless it is said below, a deep level stays put while those edges move, so its depth changes by that edge's shift.", "With r²SCAN, VASP also relaxed the states that are stable or nearly so in a larger supercell, of 160 atoms whose images lie 13.9 Å apart, and corrected them likewise. That changed their energies by 0.00 eV at +2, +0.03 eV at +1, 0.00 eV at 0, +0.01 eV at −1, 0.00 eV at −2 and −0.02 eV at −3. The results include those changes, while the structures and the relaxation that follows a capture are the first cell's. Any other charge takes the change of the nearest one that was repeated. Counting from the valence-band top, the first cell alone gave (+1/0) at 2.54 eV; (0/−1) at 2.81 eV; (−1/−2) at 4.19 eV; (−2/−3) at 4.33 eV.", "At a charge of −1, with two unpaired electrons and 69% of the atoms' spin on one Pd, it has 6 O at 2.24 Å, where Sc had 6 O at 2.12 Å. At a charge of −2, with one unpaired electron and 77% of the atoms' spin on one Pd, it has 6 O at 2.26 to 2.57 Å, where Sc had 6 O at 2.12 Å. At a charge of 0, with one unpaired electron and 64% of the atoms' spin on one Pd, it has 6 O at 2.06 to 2.27 Å, where Sc had 6 O at 2.12 Å. At a charge of +1, it has 6 O at 2.03 Å, where Sc had 6 O at 2.12 Å.", "At a charge of 0 the defect can capture an electron from the conduction-band bottom, which frees 2.87 eV. The atoms then move, by 1.7 amu^½ Å in mass-weighted distance, and give 1.25 eV to phonons, so the emission peaks at 1.62 eV. Of that relaxation, 0.31 eV is the correction for the cell's size, mostly for the ions' polarisation beyond it. The motion and its forces are only those within the cell. By the forces that set off that motion, the phonons' mean energy is 66 meV, and so the Huang–Rhys factor is 19. That makes the band 0.68 eV wide at half its height in the cold, and 0.73 eV at 300 K. The two states' parabolas cross 0.52 eV up, which is the classical barrier to capture without light. Any error in HSE06's gap passes into these energies. Stiff modes rule the phonons' mean energy, so the Huang–Rhys factor is a lower bound. This isn't the light of a transition within Pd's own d or f shells, which wasn't calculated. In our tests of an earlier version of this method in GaN, emission peaks were 0.15 to 0.9 eV too low, or 4 to 26% of its gap.", "Where Pd has a partly filled d or f shell, its levels are less sure, since r²SCAN misplaces such a shell.", "O₂ is taken as no richer than at 1000 K and 1 bar, and all else is at 0 K. With the Fermi level less than 1.41 eV above the valence-band top, or less than 1.77 eV below the conduction-band bottom, its energy is below zero, so it would form until it had pushed the Fermi level back.", "At a charge of +3 and +2, where it isn't stable, the last carriers may be the band's own, which only so small a cell holds near the defect. The charge −2 is stable by only 0.07 eV, which is within this method's error, so it may not be stable at all. HSE06 often makes so wide a gap too narrow, by a few tenths of an eV or, in the widest, by over 2 eV, so levels may lie further from one edge or both than is given, and one just inside the true gap may be missed. The edges' error also passes into the formation energies of charged states, and of those with a shallow or localised carrier.", "The chemical potentials rest on energies at 0 K in r²SCAN, by our DFT code, of the elements, the host and any competing phases, each relaxed within its symmetry and searched for lower magnetic states in small cells. Those phases were picked from lists of known and predicted crystals by earlier calculations and learned potentials' estimates, so one may have been missed. Unmeasured cells that seem to be only the host with a little of the guest weren't counted."], "on HSE06": ["Our DFT code then relaxed the perfect cell and nine of the defect's structures in HSE06, on the same lattice. The perfect cell's atoms moved by up to 0.01 Å, which gained 0.01 eV, and the defect's structures were given the same moves beforehand. The valence-band top and the gap of 5.71 eV are HSE06's by our DFT code for the crystal's own cell, whose atoms were relaxed likewise, but on a k-mesh and with its symmetry kept. That widened the gap by 0.02 eV.", "A charge of +3 isn't counted, since its last carriers may belong to the host, and stay near the defect only in so small a cell. But it may be a real state of the defect.", "At each structure's end our DFT code searched for a lower electronic state, with the net spin free. The atoms were held in that search, so it can miss a state that is lower only once they have moved. At a charge of +3 the state that counts is that search's, with two unpaired electrons, and lies 0.65 eV below the state with no net spin from which the search began, which is part of its gain on relaxing.", "At a charge of +3 the defect was also relaxed from the structure and spin that it has in DD-RSH-CAM, which gave no clearly lower state that it holds tightly. At a charge of +2 the defect was also relaxed from the structure and spin that it has in DD-RSH-CAM, which gave the state that counts, whose gain on relaxing is from there.", "With r²SCAN, VASP also relaxed the states that are stable or nearly so in a larger supercell, of 160 atoms whose images lie 13.9 Å apart, and corrected them likewise. That changed their energies by 0.00 eV at +2, +0.03 eV at +1, 0.00 eV at 0, +0.01 eV at −1, 0.00 eV at −2 and −0.02 eV at −3. HSE06 wasn't run in that cell, and its energies at those charges are given the same changes. Any other charge takes the change of the nearest one that was repeated.", "As the Fermi level rises through the gap, the defect's charge seems to go from +3 to +1, then 0, then −1, then −2, then −3. (+3/+1) isn't settled, and came out 0.23 eV above the valence-band top and 5.49 eV below the conduction-band bottom. It takes more than one electron at once (negative U), and there the charge +2 lies 0.21 eV higher. (+1/0) lies 2.38 eV above the valence-band top and 3.33 eV below the conduction-band bottom. (0/−1) lies 2.69 eV above the valence-band top and 3.02 eV below the conduction-band bottom. (−1/−2) lies 4.06 eV above the valence-band top and 1.65 eV below the conduction-band bottom. (−2/−3) lies 4.60 eV above the valence-band top and 1.11 eV below the conduction-band bottom.", "Counting from the valence-band top, the study from r²SCAN's energies, in HSE06's gap of 5.69 eV on r²SCAN's structure, has (+1/0) at 2.51 eV; (0/−1) at 2.83 eV; (−1/−2) at 4.18 eV; (−2/−3) at 4.31 eV.", "At a charge of −1, with two unpaired electrons and 69% of the atoms' spin on one Pd, it has 6 O at 2.24 Å, where Sc had 6 O at 2.12 Å. At a charge of 0, with one unpaired electron and 63% of the atoms' spin on one Pd, it has 6 O at 2.05 to 2.27 Å, where Sc had 6 O at 2.12 Å. At a charge of −2, with one unpaired electron and 78% of the atoms' spin on one Pd, it has 6 O at 2.29 to 2.58 Å, where Sc had 6 O at 2.12 Å. At a charge of +1, it has 6 O at 2.02 Å, where Sc had 6 O at 2.12 Å. At a charge of −3, it has 2 O at 2.10 Å, where Sc had 6 O at 2.12 Å (of which 4 O are now 2.64 to 3.21 Å away), and lies 1.1 Å off the site.", "The defect's own relaxation in HSE06 gained 0.65 eV at +3, 0.04 eV at +2, 0.01 eV at +1, 0.00 eV at 0, 0.00 eV at −1, 0.03 eV at −2 and 0.03 eV at −3.", "At a charge of 0 the defect can capture an electron from the conduction-band bottom, which frees 3.02 eV. The atoms then move, by 1.8 amu^½ Å in mass-weighted distance, and give 1.43 eV to phonons, so the emission peaks at 1.59 eV. Of that relaxation, 0.33 eV is the correction for the cell's size, mostly for the ions' polarisation beyond it. The motion and its forces are only those within the cell. By the forces that set off that motion, the phonons' mean energy is 70 meV, and so the Huang–Rhys factor is 21. That makes the band 0.74 eV wide at half its height in the cold, and 0.80 eV at 300 K. The two states' parabolas cross 0.44 eV up, which is the classical barrier to capture without light. Any error in HSE06's gap passes into these energies. Stiff modes rule the phonons' mean energy, so the Huang–Rhys factor is a lower bound. This isn't the light of a transition within Pd's own d or f shells, which wasn't calculated. This hybrid's light, as it's calculated here, wasn't checked against measurement.", "Where Pd has a partly filled d or f shell, its levels are less sure, since its starting structures and spins come from semilocal functionals, and a hybrid too can misplace such a shell. That near the valence-band top, and at so high a charge, (+3/+1) may not lie in the gap at all, given the error of the correction for the cell's size.", "HSE06 often makes so wide a gap too narrow, by a few tenths of an eV or, in the widest, by over 2 eV, so levels may lie further from one edge or both than is given, and one just inside the true gap may be missed.", "The search can miss holes that are trapped on separate anions, and the hybrid was given a further start for them only where its notes say so, on one choice of atoms. So a state with several holes may lie lower than any here, by some tenths of an eV or more, which would move or add levels on the valence band's side."], "on DD-RSH-CAM": ["Our DFT code then relaxed the perfect cell and eight of the defect's structures in DD-RSH-CAM, on the same lattice. The perfect cell's atoms moved by up to 0.01 Å, which gained 0.05 eV, and the defect's structures were given the same moves beforehand. The valence-band top and the gap of 7.28 eV are DD-RSH-CAM's by our DFT code for the crystal's own cell, whose atoms were relaxed likewise, but on a k-mesh and with its symmetry kept. That widened the gap by 0.05 eV. DD-RSH-CAM's share of exact exchange falls from 100% at short range to 24% at long range, which is the inverse of the crystal's electronic permittivity, and is half way between at 0.3 Å.", "A charge of +3 isn't counted, since its last carriers may belong to the host, and stay near the defect only in so small a cell. But it may be a real state of the defect.", "At each structure's end our DFT code searched for a lower electronic state, with the net spin free. The atoms were held in that search, so it can miss a state that is lower only once they have moved. For the states that count it found none more than 0.03 eV lower.", "At a charge of +3 the defect was also relaxed from the structure and spin that it has in HSE06, which gave the state that counts, whose gain on relaxing is from there.", "With r²SCAN, VASP also relaxed the states that are stable or nearly so in a larger supercell, of 160 atoms whose images lie 13.9 Å apart, and corrected them likewise. That changed their energies by 0.00 eV at +2, +0.03 eV at +1, 0.00 eV at 0, +0.01 eV at −1, 0.00 eV at −2 and −0.02 eV at −3. DD-RSH-CAM wasn't run in that cell, and its energies at those charges are given the same changes. Any other charge takes the change of the nearest one that was repeated.", "As the Fermi level rises through the gap, the defect's charge seems to go from +3 to +1, then 0, then −1, then −2, then −3. (+3/+1) isn't settled, and came out 1.24 eV above the valence-band top and 6.04 eV below the conduction-band bottom. It takes more than one electron at once (negative U), and there the charge +2 lies 0.34 eV higher. (+1/0) lies 2.92 eV above the valence-band top and 4.36 eV below the conduction-band bottom. (0/−1) lies 3.09 eV above the valence-band top and 4.18 eV below the conduction-band bottom. (−1/−2) lies 5.06 eV above the valence-band top and 2.22 eV below the conduction-band bottom. (−2/−3) lies 5.85 eV above the valence-band top and 1.42 eV below the conduction-band bottom.", "Counting from the valence-band top, the study from r²SCAN's energies, in HSE06's gap of 5.7 eV, has (+1/0) at 2.51 eV; (0/−1) at 2.83 eV; (−1/−2) at 4.18 eV; (−2/−3) at 4.31 eV. That puts (+1/0) 3.18 eV, (0/−1) 2.87 eV, (−1/−2) 1.51 eV and (−2/−3) 1.38 eV below HSE06's conduction-band bottom.", "At a charge of −1, with two unpaired electrons and 73% of the atoms' spin on one Pd, it has 6 O at 2.25 Å, where Sc had 6 O at 2.12 Å. At a charge of 0, with one unpaired electron and 68% of the atoms' spin on one Pd, it has 6 O at 2.04 to 2.26 Å, where Sc had 6 O at 2.12 Å. At a charge of −2, with one unpaired electron and 81% of the atoms' spin on one Pd, it has 6 O at 2.32 to 2.56 Å, where Sc had 6 O at 2.12 Å. At a charge of +1, it has 6 O at 2.00 Å, where Sc had 6 O at 2.12 Å.", "The defect's own relaxation in DD-RSH-CAM gained 0.08 eV at +3, 0.76 eV at +2, 0.04 eV at +1, 0.02 eV at 0, 0.01 eV at −1, 0.06 eV at −2 and 0.07 eV at −3.", "At a charge of 0 the defect can capture an electron from the conduction-band bottom, which frees 4.18 eV. The atoms then move, by 2.0 amu^½ Å in mass-weighted distance, and give 1.65 eV to phonons, so the emission peaks at 2.54 eV. Of that relaxation, 0.35 eV is the correction for the cell's size, mostly for the ions' polarisation beyond it. The motion and its forces are only those within the cell. By the forces that set off that motion, the phonons' mean energy is 72 meV, and so the Huang–Rhys factor is 23. That makes the band 0.81 eV wide at half its height in the cold, and 0.86 eV at 300 K. The two states' parabolas cross 0.98 eV up, which is the classical barrier to capture without light. Any error in DD-RSH-CAM's gap passes into these energies. Stiff modes rule the phonons' mean energy, so the Huang–Rhys factor is a lower bound. This isn't the light of a transition within Pd's own d or f shells, which wasn't calculated. This hybrid's light, as it's calculated here, wasn't checked against measurement.", "Where Pd has a partly filled d or f shell, its levels are less sure, since its starting structures and spins come from semilocal functionals, and a hybrid too can misplace such a shell.", "The charge 0 is stable by only 0.08 eV, which is within this method's error, so it may not be stable at all. In our tests on oxides of Zn, Cd or main-group metals, DD-RSH-CAM's gap was usually wider than the measured one, in nine of them by 0.7 eV on average. So this gap may be too wide, and levels may lie nearer one edge or both than is given.", "The search can miss holes that are trapped on separate anions, and the hybrid was given a further start for them only where its notes say so, on one choice of atoms. So a state with several holes may lie lower than any here, by some tenths of an eV or more, which would move or add levels on the valence band's side.", "No charge more positive than +3 was calculated, though it may reach one, so a level may be missing, and the formation energy too high."]}, "run_times": ["HSE06 single point, with a search for lower states, in our DFT code (80 atoms): 18 s on one H200.", "HSE06 relaxation, with a search for lower states, in our DFT code (80 atoms): 15 s on one H200.", "HSE06 band edges of the host in our DFT code (40 atoms): 44 s on 16 vCPUs (AMD EPYC).", "HSE06 relaxation of the host's own cell in our DFT code (40 atoms): 368 s on 8 vCPUs (Intel Xeon).", "HSE06 band edges of the host in our DFT code (40 atoms): 79 s on 8 vCPUs (AMD EPYC).", "HSE06 relaxation, with a search for lower states, in our DFT code, 10 runs (80 atoms): 694 to 17,867 s each on 8 vCPUs (AMD EPYC, Intel Xeon).", "DD-RSH-CAM single point, with a search for lower states, in our DFT code, 2 runs (80 atoms): 509 to 1,061 s each on 8 vCPUs (AMD EPYC).", "DD-RSH-CAM relaxation, with a search for lower states, in our DFT code, 10 runs (80 atoms): 453 to 8,300 s each on 8 vCPUs (AMD EPYC, Intel Xeon).", "DD-RSH-CAM band edges of the host in our DFT code, 2 runs (40 atoms): 67 to 193 s each on 16 vCPUs (AMD EPYC, Intel Xeon).", "DD-RSH-CAM relaxation of the host's own cell in our DFT code (40 atoms): 847 s on 8 vCPUs (Intel Xeon).", "HSE06 single point, with a search for lower states, in our DFT code (80 atoms): 521 s on 8 vCPUs (AMD EPYC).", "HSE06 single point of a reference in our DFT code, 2 runs (1 to 2 atoms): 21 to 34 s each on 8 vCPUs (AMD EPYC).", "r²SCAN single point, with a search for lower states, in our DFT code, 6 runs (80 atoms): 55 to 244 s each on 8 vCPUs (AMD EPYC, Intel Xeon).", "r²SCAN single point of a reference in our DFT code, 2 runs (1 to 2 atoms): 3 to 11 s each on 8 vCPUs (AMD EPYC).", "G₀W₀ of the host in our DFT code (40 atoms): 17 s on 16 vCPUs (AMD EPYC).", "G₀W₀ of a doped supercell in our DFT code, 2 runs (80 atoms): 62 to 175 s each on 16 vCPUs (AMD EPYC, Intel Xeon)."]}